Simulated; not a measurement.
{"formula": "La12Ga5Sn", "space_group": "Immm", "property": "electric field gradients and quadrupole couplings", "method": {"name": "r²SCAN", "program": "dft", "known_error": "In our tests on 74 crystals, 83 quadrupole couplings of various elements lay typically 10% from the measured ones, and within 25% four times in five, though small ones can be far off."}, "notes": ["The gradients are for atoms at rest. Vzz is the tensor's principal value of largest size. A coupling is the size of eQVzz/h, for the isotope's tabulated quadrupole moment Q (Stone, IAEA, INDC(NDS)-0833, 2021). A site's number counts its element's sites in the structure's order.", "Spin–orbit coupling is left out, which can move the gradients at and beside Sn. In our tests it moved some heavy elements' by next to nothing, and Bi's in Bi₂Se₃ by over half.", "At La1, La2, La3 and Sn, a coarser mesh of k-points may change the gradient by up to a quarter, or by 0.04 × 10²¹ V/m² where it is small."], "caution": "Some of these results are doubtful; see the notes after them.", "values": {"sites": {"La1": {"Vzz_1e21_V_per_m2": 14.4, "asymmetry": 0.34, "isotope": "139La", "quadrupole_coupling_size_MHz": 71.8, "highest_NQR_line_MHz": 15.2}, "La2": {"Vzz_1e21_V_per_m2": -7.42, "asymmetry": 0.95, "isotope": "139La", "quadrupole_coupling_size_MHz": 37.0, "highest_NQR_line_MHz": 7.16}, "La3": {"Vzz_1e21_V_per_m2": -14.9, "asymmetry": 0.04, "isotope": "139La", "quadrupole_coupling_size_MHz": 74.4, "highest_NQR_line_MHz": 15.9}, "Ga1": {"Vzz_1e21_V_per_m2": -3.73, "asymmetry": 0.39, "Vzz_axis": "along b", "isotope": "69Ga", "quadrupole_coupling_size_MHz": 15.4, "highest_NQR_line_MHz": 7.9}, "Ga2": {"Vzz_1e21_V_per_m2": 4.24, "asymmetry": 0.43, "Vzz_axis": "along b (towards a neighbouring Ga)", "isotope": "69Ga", "quadrupole_coupling_size_MHz": 17.5, "highest_NQR_line_MHz": 9.02}, "Ga3": {"Vzz_1e21_V_per_m2": 2.08, "asymmetry": 0.93, "Vzz_axis": "along b", "isotope": "69Ga", "quadrupole_coupling_size_MHz": 8.62, "highest_NQR_line_MHz": 4.89}, "Sn": {"Vzz_1e21_V_per_m2": 9.25, "asymmetry": 0.19}}}, "structure": {"cell": {"a": 10.026, "b": 10.497, "c": 11.042}, "sites": [["La", "8l", 0, 0.1974, 0.227], ["La", "8m", 0.2948, 0, 0.323], ["La", "8n", 0.2721, 0.1746, 0], ["Ga", "2a", 0, 0, 0], ["Ga", "4g", 0, 0.3693, 0], ["Ga", "4j", 0.5, 0, 0.1168], ["Sn", "2c", 0.5, 0.5, 0]], "relaxed_in": "r²SCAN", "starting_structure": "a calculated one from the Alexandria database"}, "ground_state": {"method": "r²SCAN", "program": "dft", "energy_above_hull_meV_per_atom": 39, "magnetic_order": "none"}, "notes_on_the_results": {"notes": ["By Löwdin's projections, Ga1's p orbital along the axis of Vzz holds 0.78 electrons, and the two across it 0.80 each on average; Ga2's p orbital along the axis of Vzz holds 0.71 electrons, and the two across it 0.84 each on average; Ga3's p orbital along the axis of Vzz holds 0.87 electrons, and the two across it 0.81 each on average. These counts move charge from anions to cations, so they compare only between sites with like neighbours, and to about 0.03 electron. In our tests an imbalance of under 0.2 electron followed the gradient poorly.", "Where the asymmetry is near 1, Vzz's sign and axis say little."]}, "run_times": {"this_property": ["r²SCAN single point with electric field gradients, 2 runs (18 atoms): 41 s (192 k-points) and 80 s (7×7×7 k-mesh) on 16 vCPUs (Intel Xeon).", "r²SCAN single point (18 atoms, 192 k-points): 50 s on 16 vCPUs (Intel Xeon).", "Together these used 46 vCPU-minutes."]}}